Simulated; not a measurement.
{"formula": "Na2CoP2O7", "space_group": "P4_2/mnm", "property": "effective masses", "method": {"name": "r²SCAN+U without spin–orbit coupling or phonons, as the bare bands' conductivity masses, averaged over each edge's carriers at 300 K", "program": "The DFT code and BoltzTraP2 26.3.1"}, "notes": ["A carrier's mass is the harmonic mean over directions.", "The distance to the next band is the least at one k-point, among the states within 0.1 eV of the edge.", "The moments are held in their order, which a real crystal may have lost at 300 K. Another order, even of nearly the same energy, can halve or double a heavy mass.", "Values are capped at 50 mₑ. A heavier mass is only rough, and the interpolation's noise can make it far too light.", "These masses can depend strongly on the U, and with the same U two codes differed by a quarter in one of our tests. Real carriers in such a crystal may hop as small polarons, which are left out.", "The remaining notes are on the crystal's structure and ground state.", "A real form can lie above another if it is made at high pressure or temperature. DFT can also misrank two forms, as r²SCAN puts rutile above anatase, and hcp Co above bcc.", "In our tests on oxides, the gap in r²SCAN with a U missed measured ones by 0.5 eV on average, and was about as often too wide as too narrow.", "r²SCAN+U can choose the wrong magnetic order, or give one to a crystal that really has none."], "caution": "Some of these results are doubtful; see the notes after them.", "values": {"electron_mass_mₑ": 27, "electron_masses_by_direction_mₑ": {"in the ab plane": 18, "along c": "over 50"}, "electron_density_of_states_mass_mₑ": 29, "effective_density_of_conduction_states_at_300_K_per_cm3": 3.9e+21, "conduction_bottom_at": "R", "distance_to_the_next_conduction_band_of_its_spin_eV": 0.0, "hole_mass_mₑ": 9.9, "hole_masses_by_direction_mₑ": {"in the ab plane": 6.7, "along c": "over 50"}, "hole_density_of_states_mass_mₑ": 9.4, "effective_density_of_valence_states_at_300_K_per_cm3": 7.2e+20, "valence_top_at": "A", "distance_to_the_next_valence_band_of_its_spin_eV": 0.0}, "structure": {"cell": {"a": 7.751, "c": 10.257}, "sites": [["Na", "4f", 0.1451, 0.1451, 0], ["Na", "4g", 0.3064, 0.6936, 0], ["Co", "4d", 0, 0.5, 0.25], ["P", "8j", 0.3616, 0.3616, 0.2083], ["O", "4e", 0, 0, 0.3478], ["O", "8j", 0.3627, 0.3627, 0.3548], ["O", "16k", 0.0803, 0.6935, 0.3561]], "relaxed_in": "r²SCAN+U (U = 2.3 eV on Co)", "starting_structure": "a calculated one from the Materials Project"}, "ground_state": {"method": "r²SCAN+U", "program": "dft", "energy_above_hull_meV_per_atom": 11, "magnetic_order": "antiferromagnetic"}, "notes_on_the_results": {"notes": ["Electrons, whose edge lies at R: 18.1 mₑ in the ab plane and 1300 along c, with a harmonic mean of 27.0. Their density-of-states mass, with all bands and valleys, is 28.7 mₑ. Two bands of one spin meet at the edge, to within 5 meV.", "Holes, whose edge lies at A: 6.70 mₑ in the ab plane and 250 along c, with a harmonic mean of 9.92. Their density-of-states mass, with all bands and valleys, is 9.41 mₑ. At the edge's own wavevector, the next band of its spin lies 0.02 eV lower. Among the states within 0.1 eV of the edge, that vertical distance falls to zero.", "HSE06 puts the conduction bottom at Γ, so the electrons' masses may differ from these.", "The remaining notes are on the crystal's structure and ground state.", "The crystal lies 11 meV per atom above another structure of this formula, one built by analogy with a form of Na₂ZnP₂O₇, in space group P2_1/c."], "on_the_method": {"known_error": "We have no test on magnets or on bands as narrow as its electrons' and holes', whose masses depend strongly on the functional and the U, and whose real carriers often hop as small polarons."}}, "run_times": {"this_property": ["r²SCAN+U single point with band energies, 8 runs (48 atoms, 64 k-points, spin-polarised): from 40 s (bands at 1 k-point) to 5.8 min (bands at 160 k-points) on 16 vCPUs (AMD EPYC), summing to 28 min.", "BoltzTraP2, band interpolation and Boltzmann transport (48 atoms, 22 bands, 141 irreducible k-points): 5 s on 4 vCPUs (AMD EPYC).", "Together these used 7.6 vCPU-hours."]}}